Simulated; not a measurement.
{"material": "amorphous LaAlO₃", "defect": "P in place of Al", "method": "These results are calculated by density functional theory, in the hybrid HSE06 unless a key names another functional. The film is modelled by 6 periodic cells, with no surface, which were chosen from 8 for a low energy and a wide gap. First the learned potential PET-MAD-S 1.6 quenched them from the melt at about 60 K/ps, with springs to keep hot anions from pairing. r²SCAN then aged each by keeping whichever of over 100 local disturbances lowered it, and r²SCAN+rVV10 relaxed it to zero stress. Plain r²SCAN then relaxed its atoms once more. Each site is a random Al atom of a cell. The film only relaxes about the defect, and isn't melted or annealed with it, so an impurity that was there during growth may be bonded otherwise. Our plane-wave PAW DFT code relaxed each charge at fixed volume and spin, first in r²SCAN (500 eV) from distorted starts and from the neighbouring charges' structures, and then in HSE06 (450 eV) from the best of those, at the k-point (¼, ¼, ¼), with Γ too for the band edges. Spin–orbit coupling and zero-point motion are left out. Charged cells have Kumagai and Oba's correction, and vertical levels that of Gake et al., both in our own code, with the film's dielectric constants from perturbation theory in r²SCAN, at Γ in one to three of its cells.", "known_error": "In our tests, mostly on vacancies, H and main-group guests in oxides and nitrides, a site's thermodynamic level in HSE06 moved by 0.05 eV in VASP at the same structures (root mean square), by 0.2 in a cell four times as large, and by 0.2 with 60% more starts, which moved a mean of six sites by 0.1. Most hardly moved, and a few by 1 eV or more. Those starts moved HSE06's vertical levels by 0.4 eV, and formation energies in both HSE06 and r²SCAN by 0.2, apart from two sites in Si₃N₄. Where we compared them, HSE06's gaps of such cells lay from about 1.5 eV under measured ones (SiO₂ and AlN) to about 1 over (Nb₂O₅), so whether a level near an edge is in a real film's gap isn't settled.", "check_against_measurements": "In HSE06, eleven vertical levels in amorphous oxides were 0.9 eV from measured absorption, photoemission and detrapping energies (root mean square), which misses our bar of 0.6, though an absorption also has the attraction that these leave out. The error in a change was 1.2 eV, against 2.1 for predicting none. HSE06's thermodynamic levels in two silicate glasses failed against redox potentials in melts: under 80% of pairs were in order, and changes were worse than predicting none. A melt compensates each charge and these cells don't, and the errors follow the defect's charge, by about 1 eV for each unit.", "definitions": "A level is the Fermi level at which two relaxed charges are equal in energy, whatever barrier lies between them. A vertical level keeps the atoms of its first charge, and has no attraction between electron and hole. Each method's edges are its own highest filled and lowest empty levels of the same cell with nothing added. They can be tail states, and they and the film's own traps can lie on the miscoordinated atoms that a fast quench leaves. U is the level at which a charge gains an electron less that at which it loses one. It is given only at sites where every carrier is on or beside the defect, and the spin on the P changes in both steps with no bond between anions made or broken, so its mean needn't be the difference of the mean levels. A carrier counts as spread if under about half of it lies in a sphere of 15 atoms' volume. So small a cell can't hold a shallow, hydrogen-like state. A state with no unpaired electron is spin-restricted. Each method has its own state of each charge, which is the lowest that it found, except that one with a spread carrier has to be 0.7 eV lower to count, and one with a carrier trapped elsewhere 0.5 eV. Charges that weren't tried can be lower, as the film itself can trap further carriers. A bond is any contact within 0.45 Å of the covalent radii's sum that no third atom bridges at over 80°. Formation energies have the Fermi level at the method's own valence edge, and exchange atoms with black P and fcc Al. They leave out what the glass itself gained, where undoing the defect shows a gain. If the P held all the change, its formal valence would be the charge plus 3. An atom's spin or share is that in its Voronoi cell.", "charges_tried": ["+2", "+1", "0", "−1"], "site": "4 of 6", "place_angstrom": [7.47, 3.2, 0.11], "bonds_of_the_Al_that_was_there_in_r2scan": "O at 1.72, O at 1.74, O at 1.75, O at 1.76 Å", "the_host_cells_atoms_by_number_of_bonds_in_r2scan": {"Al": {"4": 18, "5": 3}, "La": {"5": 1, "6": 6, "7": 10, "8": 4}, "O": {"3": 24, "4": 37, "5": 2}}, "structure_before_relaxing_made_from_the_r2scan_host": {"lattice_angstrom": [[11.902, 0.351, 0.035], [0.346, 11.219, -0.423], [0.026, -0.409, 11.36]], "positions_angstrom": {"Al1": [9.3, 8.89, 8.03], "Al2": [11.75, 7.16, 7.25], "Al3": [11.86, 4.49, 6.2], "Al4": [4.35, 1.67, 6.8], "Al5": [8.43, 8.56, 0.82], "Al6": [2.98, 4.96, 9.39], "Al7": [7.0, 9.37, 9.69], "Al8": [3.85, 4.18, 2.3], "Al9": [6.9, 2.57, 5.66], "Al10": [3.5, 7.81, 3.26], "Al11": [11.81, 8.93, 9.89], "Al12": [4.44, 10.61, 8.64], "Al13": [4.52, 2.49, 10.44], "Al14": [6.92, 3.77, 2.6], "Al15": [9.24, 3.97, 4.76], "Al16": [11.14, 1.96, 3.05], "Al17": [2.06, 10.48, 10.51], "Al18": [3.44, 1.39, 0.8], "Al19": [4.9, 1.44, 3.65], "Al20": [9.99, 2.93, 9.36], "La21": [5.13, 9.78, 1.43], "La22": [1.77, 1.89, 4.65], "La23": [2.36, 7.33, 0.39], "La24": [8.06, 5.72, 7.54], "La25": [3.8, 4.68, 5.91], "La26": [9.76, 8.42, 4.97], "La27": [6.03, 10.13, 5.41], "La28": [9.62, 0.05, 11.1], "La29": [11.67, 9.86, 2.2], "La30": [1.97, 9.15, 6.77], "La31": [8.18, 0.57, 3.15], "La32": [9.5, 5.98, 2.02], "La33": [11.05, 5.88, 10.09], "La34": [6.25, 5.96, 11.46], "La35": [5.01, 7.25, 8.21], "La36": [10.38, 0.74, 6.16], "La37": [7.34, 1.38, 8.5], "La38": [1.22, 1.65, 8.37], "La39": [0.93, 6.02, 3.69], "La40": [6.2, 6.78, 4.0], "La41": [1.05, 3.59, 0.58], "O42": [6.67, 6.02, 9.24], "O43": [5.27, 9.36, 9.53], "O44": [6.36, 11.12, 3.05], "O45": [8.87, 2.27, 10.58], "O46": [7.46, 8.31, 5.11], "O47": [4.96, 0.54, 7.99], "O48": [7.23, 2.28, 1.58], "O49": [0.37, 2.91, 2.79], "O50": [3.19, 5.73, 7.82], "O51": [6.2, 2.88, 10.28], "O52": [7.64, 4.69, 0.99], "O53": [12.26, 10.57, 10.26], "O54": [4.11, 6.01, 10.33], "O55": [9.74, 10.0, 6.77], "O56": [2.66, 10.66, 8.82], "O57": [8.08, 4.72, 3.63], "O58": [3.86, 3.14, 0.79], "O59": [9.28, 10.05, 1.13], "O60": [11.23, 5.34, 0.81], "O61": [9.39, 4.5, 8.97], "O62": [1.52, 5.15, 10.35], "O63": [2.8, 2.41, 6.84], "O64": [12.05, 8.43, -0.02], "O65": [2.43, 5.17, 1.93], "O66": [9.97, 7.36, 7.38], "O67": [11.64, 3.03, 9.91], "O68": [3.3, 3.22, 9.47], "O69": [9.7, 1.56, 8.29], "O70": [3.51, 6.43, 4.32], "O71": [8.2, 3.64, 6.13], "O72": [6.38, 2.58, 3.97], "O73": [10.9, 7.7, 3.02], "O74": [7.8, 10.93, 9.62], "O75": [3.91, 0.74, 2.31], "O76": [11.94, 5.48, 7.62], "O77": [9.17, 7.18, 0.04], "O78": [2.93, 9.75, 0.13], "O79": [1.45, 4.36, 5.23], "O80": [5.48, 4.82, 2.44], "O81": [4.25, 0.88, 5.23], "O82": [11.83, 2.78, 6.47], "O83": [4.68, 8.94, 3.89], "O84": [0.63, 7.84, 8.44], "O85": [10.08, 10.42, 3.91], "O86": [5.85, 6.05, 6.28], "O87": [10.1, 9.11, 9.56], "O88": [4.31, 0.71, 10.6], "O89": [1.86, 8.15, 2.77], "O90": [4.45, 7.54, 1.73], "O91": [7.6, 8.51, 8.27], "O92": [3.75, 3.02, 3.64], "O93": [6.97, 8.97, -0.08], "O94": [0.71, -0.14, 6.87], "O95": [4.27, 9.36, 7.08], "O96": [5.56, 2.94, 6.74], "O97": [7.63, 7.64, 2.16], "O98": [1.78, 1.26, 0.33], "O99": [10.35, 1.06, 1.81], "O100": [12.06, 0.73, 3.94], "O101": [12.3, 7.82, 5.73], "O102": [7.41, 0.93, 6.06], "O103": [10.54, 5.09, 5.1], "O104": [9.74, 2.4, 4.11], "P105": [7.47, 3.2, 0.11]}}, "gap_in_hse06_ev": 5.37, "gap_in_r2scan_ev": 4.31, "levels": [{"charges": "+2/+1", "above_valence_edge_in_hse06_ev": 4.66, "below_conduction_edge_in_hse06_ev": 0.71, "above_valence_edge_in_r2scan_ev": 4.26, "notes_on_hse06": ["Here a carrier lies mainly on the film's atoms beyond the defect's first neighbours at charge +1, in a trap that the film has anyway or that the defect made."]}, {"charges": "+1/0", "above_valence_edge_in_hse06_ev": 2.66, "below_conduction_edge_in_hse06_ev": 2.71, "above_valence_edge_in_r2scan_ev": 1.33, "notes_on_hse06": ["Here a carrier lies mainly on the film's atoms beyond the defect's first neighbours at charge +1, in a trap that the film has anyway or that the defect made."]}, {"charges": "0/−1", "above_valence_edge_in_hse06_ev": 5.59, "below_conduction_edge_in_hse06_ev": -0.22, "above_valence_edge_in_r2scan_ev": 4.6, "notes_on_hse06": ["Here it lies above the conduction edge, so charge −1 is at best metastable."]}, {"charges": "+2/0", "above_valence_edge_in_hse06_ev": 3.66, "below_conduction_edge_in_hse06_ev": 1.71, "above_valence_edge_in_r2scan_ev": 2.8}], "vertical_levels": [{"from_charge": "0", "to_charge": "+1", "above_valence_edge_in_hse06_ev": 0.15, "below_conduction_edge_in_hse06_ev": 5.22}, {"from_charge": "−1", "to_charge": "0", "above_valence_edge_in_hse06_ev": 4.32, "below_conduction_edge_in_hse06_ev": 1.05}], "states_in_hse06": [{"charge": "+2", "unpaired_electrons": 0, "lowest_of_the_charges_tried_at_fermi_levels": "below 3.66 eV", "formation_energy_in_r2scan_ev": -2.16, "correction_included_in_hse06_ev": 0.41, "bonds_of_the_added_P": "O at 1.49, O at 1.51, O at 1.56, O at 1.57 Å", "unpaired_electrons_tried_in_either_method": [0], "starts": {"HSE06": 2, "r²SCAN": 13}, "largest_force_ev_per_angstrom": 0.009, "relaxed_positions_of_atoms_that_moved_over_0.15_angstrom": {"Al12": [4.43, 10.42, 8.41], "Al13": [4.47, 2.53, 10.65], "Al14": [6.79, 3.78, 2.81], "Al20": [10.39, 3.02, 8.59], "La28": [9.75, 0.22, 10.9], "La38": [1.44, 1.61, 8.5], "O45": [8.46, 2.28, 10.72], "O48": [7.05, 2.57, 1.48], "O51": [6.15, 3.11, 10.62], "O52": [7.75, 4.75, 0.69], "O58": [3.73, 3.21, 0.92], "O61": [9.46, 4.46, 8.79], "O69": [9.58, 1.46, 8.46], "O75": [3.74, 0.76, 2.46], "O79": [1.34, 4.17, 5.27], "O82": [11.36, 2.95, 7.03], "O88": [4.47, 0.79, 10.87], "O94": [0.71, 0.01, 6.87], "O99": [10.26, 1.16, 1.74], "P105": [7.38, 3.37, 0.18]}}, {"charge": "+1", "unpaired_electrons": 1, "carriers": "some trapped elsewhere in the film", "formation_energy_in_r2scan_ev": 2.1, "correction_included_in_hse06_ev": 0.2, "bonds_of_the_added_P": "O at 1.49, O at 1.51, O at 1.55, O at 1.57 Å", "atoms_with_most_spin": [{"atom": "La40", "spin": 0.21, "from_the_added_atom_angstrom": 5.4, "bonds": "O at 2.27, O at 2.40, O at 2.47, O at 2.65, O at 2.73, O at 2.93, O at 3.10, O at 3.13 Å"}, {"atom": "La26", "spin": 0.2, "from_the_added_atom_angstrom": 7.4, "bonds": "O at 2.29, O at 2.35, O at 2.39, O at 2.40, O at 2.63, O at 2.81 Å"}, {"atom": "La24", "spin": 0.13, "from_the_added_atom_angstrom": 4.9, "bonds": "O at 2.26, O at 2.31, O at 2.50, O at 2.52, O at 2.58, O at 2.95 Å"}], "other_minima": [{"uncorrected_energy_over_this_in_hse06_ev": 0.61, "unpaired_electrons": 1, "carriers": "on or beside the defect"}], "unpaired_electrons_tried_in_either_method": [1], "starts": {"HSE06": 3, "r²SCAN": 19}, "largest_force_ev_per_angstrom": 0.019, "relaxed_positions_of_atoms_that_moved_over_0.15_angstrom": {"Al14": [6.81, 3.72, 2.71], "Al20": [10.43, 2.99, 8.58], "La22": [1.85, 1.84, 4.52], "La28": [9.7, 0.17, 10.99], "La31": [8.26, 0.42, 3.19], "La38": [1.46, 1.61, 8.5], "La40": [6.34, 6.87, 4.03], "O45": [8.5, 2.27, 10.68], "O46": [7.45, 8.65, 4.89], "O48": [7.01, 2.5, 1.37], "O51": [6.18, 3.02, 10.49], "O52": [7.71, 4.7, 0.62], "O57": [8.22, 4.46, 3.38], "O61": [9.48, 4.42, 8.75], "O69": [9.62, 1.43, 8.42], "O79": [1.4, 4.16, 5.28], "O82": [11.43, 2.91, 7.05], "O99": [10.22, 1.16, 1.79], "O104": [9.81, 2.28, 4.24], "P105": [7.38, 3.32, 0.1]}}, {"charge": "0", "unpaired_electrons": 0, "carriers": "on or beside the defect", "lowest_of_the_charges_tried_at_fermi_levels": "above 3.66 eV", "formation_energy_in_r2scan_ev": 3.44, "bonds_of_the_added_P": "O at 1.54, O at 1.60, O at 1.63, La at 3.21 Å", "other_minima": [{"uncorrected_energy_over_this_in_hse06_ev": 0.18, "unpaired_electrons": 0}, {"uncorrected_energy_over_this_in_hse06_ev": 2.53, "unpaired_electrons": 0, "carriers": "some trapped elsewhere in the film"}], "unpaired_electrons_tried_in_either_method": [0, 2], "starts": {"HSE06": 4, "r²SCAN": 41}, "largest_force_ev_per_angstrom": 0.026, "relaxed_positions_of_atoms_that_moved_over_0.15_angstrom": {"Al1": [9.39, 9.01, 8.13], "Al3": [11.74, 4.52, 6.39], "Al4": [4.33, 1.58, 6.66], "Al5": [8.32, 8.47, 0.89], "Al6": [2.8, 5.16, 9.27], "Al7": [7.05, 9.55, 9.77], "Al9": [6.94, 2.42, 5.67], "Al11": [11.85, 9.12, 9.93], "Al12": [4.46, 10.42, 8.29], "Al13": [4.39, 3.02, 10.4], "Al17": [2.22, 10.52, 10.48], "Al18": [3.71, 1.62, 0.59], "Al20": [10.33, 3.1, 8.72], "La28": [9.82, 0.46, 10.88], "La30": [1.8, 9.28, 6.71], "La31": [8.23, 0.42, 3.19], "La33": [10.99, 6.03, 10.17], "La34": [6.21, 5.81, 11.27], "La36": [10.13, 0.79, 6.34], "La37": [6.88, 1.71, 9.16], "La38": [1.43, 1.63, 8.54], "O42": [6.77, 6.28, 9.15], "O43": [5.32, 9.51, 9.46], "O45": [9.76, 2.95, 12.2], "O47": [4.98, 0.43, 7.8], "O48": [7.55, 2.37, 1.69], "O50": [3.12, 5.84, 7.7], "O51": [5.94, 3.66, 10.09], "O53": [12.4, 10.75, 10.18], "O54": [4.03, 6.09, 10.21], "O55": [10.04, 10.0, 6.86], "O58": [3.77, 3.41, 0.76], "O59": [9.24, 9.78, 1.52], "O60": [11.48, 5.71, 0.96], "O62": [1.42, 5.33, 10.31], "O64": [12.05, 8.61, 0.02], "O66": [9.98, 7.41, 7.54], "O68": [3.04, 3.41, 9.39], "O69": [9.33, 1.65, 8.73], "O70": [3.54, 6.25, 4.27], "O73": [10.85, 7.58, 3.18], "O74": [7.85, 11.12, 9.95], "O75": [4.19, 0.85, 2.04], "O76": [11.99, 5.6, 7.73], "O79": [1.27, 4.15, 5.32], "O81": [4.18, 0.8, 5.09], "O82": [11.27, 2.99, 7.16], "O83": [4.72, 8.8, 3.86], "O84": [0.62, 7.99, 8.47], "O85": [10.16, 10.46, 4.09], "O87": [10.15, 9.38, 9.66], "O88": [4.66, 1.26, 10.46], "O91": [7.67, 8.85, 8.29], "O94": [0.63, 0.05, 6.92], "O95": [4.18, 9.25, 6.94], "O97": [7.5, 7.43, 2.1], "O98": [2.05, 1.36, 0.11], "O99": [10.37, 0.81, 1.81], "O102": [7.52, 0.78, 5.82], "O103": [10.44, 5.07, 5.27], "P105": [8.24, 3.22, 0.48]}}, {"charge": "−1", "unpaired_electrons": 1, "carriers": "on or beside the defect", "formation_energy_in_r2scan_ev": 8.04, "correction_included_in_hse06_ev": 0.09, "bonds_of_the_added_P": "O at 1.56, O at 1.67, O at 1.68, La at 2.93, La at 2.99 Å", "atoms_with_most_spin": [{"atom": "P105", "spin": 0.27}, {"atom": "La28", "spin": 0.23, "from_the_added_atom_angstrom": 3.0, "bonds": "O at 2.32, O at 2.39, O at 2.45, O at 2.54, O at 2.77, O at 2.87, P at 2.99, O at 3.02 Å"}, {"atom": "La37", "spin": 0.17, "from_the_added_atom_angstrom": 2.9, "bonds": "O at 2.28, O at 2.39, O at 2.44, O at 2.82, O at 2.87, P at 2.93 Å"}], "other_minima": [{"uncorrected_energy_over_this_in_hse06_ev": -0.26, "unpaired_electrons": 1, "carriers": "some trapped elsewhere in the film"}, {"uncorrected_energy_over_this_in_hse06_ev": 0.07, "unpaired_electrons": 1}], "unpaired_electrons_tried_in_either_method": [1], "starts": {"HSE06": 3, "r²SCAN": 34}, "largest_force_ev_per_angstrom": 0.023, "relaxed_positions_of_atoms_that_moved_over_0.15_angstrom": {"Al3": [11.75, 4.53, 6.37], "Al6": [2.81, 5.13, 9.29], "Al11": [11.82, 9.1, 9.9], "Al12": [4.46, 10.45, 8.33], "Al13": [4.33, 2.9, 10.43], "Al18": [3.6, 1.55, 0.64], "Al20": [10.34, 3.13, 8.71], "La28": [9.64, 0.23, 11.11], "La30": [1.81, 9.29, 6.71], "La34": [6.19, 5.74, 11.26], "La36": [10.1, 0.79, 6.38], "La37": [7.06, 1.75, 9.33], "La38": [1.38, 1.63, 8.55], "O42": [6.71, 6.18, 9.12], "O45": [9.85, 3.08, 12.1], "O47": [5.0, 0.44, 7.82], "O48": [7.65, 2.38, 1.58], "O50": [3.13, 5.81, 7.7], "O51": [5.84, 3.62, 10.2], "O53": [12.35, 10.73, 10.14], "O54": [4.01, 6.11, 10.2], "O55": [9.88, 10.0, 6.83], "O58": [3.69, 3.33, 0.78], "O59": [9.23, 9.91, 1.3], "O60": [11.58, 5.78, 1.07], "O61": [9.46, 4.6, 8.86], "O62": [1.43, 5.35, 10.3], "O64": [12.06, 8.62, 0.0], "O67": [11.71, 3.17, 9.84], "O68": [3.02, 3.38, 9.41], "O69": [9.42, 1.63, 8.72], "O70": [3.54, 6.27, 4.27], "O74": [7.77, 10.97, 9.94], "O75": [4.09, 0.82, 2.1], "O76": [11.99, 5.62, 7.7], "O79": [1.29, 4.16, 5.31], "O81": [4.2, 0.81, 5.1], "O82": [11.28, 2.99, 7.13], "O84": [0.62, 8.0, 8.43], "O87": [10.11, 9.25, 9.61], "O88": [4.56, 1.15, 10.5], "O91": [7.62, 8.69, 8.28], "O94": [0.57, 0.03, 6.97], "O95": [4.18, 9.29, 6.94], "O96": [5.52, 2.87, 6.58], "O98": [1.95, 1.33, 0.14], "O99": [10.41, 0.82, 1.92], "O102": [7.51, 0.8, 5.77], "O103": [10.46, 5.08, 5.24], "P105": [8.33, 3.28, 0.34]}}]}